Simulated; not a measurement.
{"formula": "KNdS2", "space_group": "R-3m", "property": "point defect", "of": {"defect": "P on S's site"}, "method": {"name": "HSE06 supercell at one k-point, with the atoms held where r²SCAN+rVV10 left them after a search in PBEsol, and corrected for its size", "program": "VASP 6.6.1, with our DFT code for the band gap and the permittivities, and pydefect 0.10.1 for the correction", "known_error": "Only two deep acceptors' levels were checked, which were 0.06 and 0.13 eV deeper than measured; it binds localised holes less deeply than our study in r²SCAN, by up to 2 eV in the widest gaps."}, "notes": ["Charges from +3 to −1 were calculated, in a supercell of 48 atoms whose images lie 11.3 Å apart. There, at one mean-value k-point, away from Γ, VASP relaxed 22 defect structures with PBEsol, and then, with r²SCAN+rVV10, the best at each charge that the defect held. A relaxation stops, often at its first step in the second functional, once it is predicted to gain under 4 meV more in the first or 8 meV in the second, and that gain is counted. One that runs out of steps may have up to 50 meV left. The size correction (after Kumagai and Oba) uses a static permittivity of 7.2 to 14.5 by axis.", "Only the nearest neighbours are listed, so longer bonds may be left out.", "The remaining notes are on the crystal's structure and ground state.", "Nd is calculated as trivalent, with its 4f electrons held in the core, so their moment and levels are left out. Its PAW file is pslibrary's, regenerated with an added f projector that was set by agreement with VASP.", "The gap in r²SCAN+rVV10 is usually too narrow, but the 4f levels that are left out, above all Pr's and Tb's, can really lie inside a wide gap, and make the real one narrower still."], "caution": "Some of these results are doubtful; see the notes after them.", "structure": {"cell": {"a": 4.17, "c": 21.857}, "sites": [["K", "3a", 0, 0, 0], ["Nd", "3b", 0, 0, 0.5], ["S", "6c", 0, 0, 0.237]], "relaxed_in": "r²SCAN+rVV10", "starting_structure": "a measured one from the Crystallography Open Database"}, "values": {"host_band_gap_eV": 3.13, "stable_charges": [3, 0, -1], "further_charges_may_be_stable": true, "transition_levels": [{"charges": "+3/0", "above_valence_band_eV": 0.99, "below_conduction_band_eV": 2.14}, {"charges": "0/-1", "above_valence_band_eV": 1.31, "below_conduction_band_eV": 1.81}]}, "ground_state": {"method": "r²SCAN+rVV10", "program": "our DFT code", "energy_above_hull_meV_per_atom": 0, "magnetic_order_without_4f_moments": "none"}, "notes_on_the_results": {"notes": ["VASP then ran HSE06 on six of the defect's structures and on the perfect cell, with the atoms held. Those are the states that were stable in r²SCAN or might become so, and the hybrid hasn't tested any other charge. The valence-band top is the perfect cell's highest level, moved by r²SCAN's step from its k-point to the true top, and the gap of 3.1 eV is HSE06's by our DFT code. The 4f electrons of Nd are held in the core, so any band edge, level or trapping that they would bring is left out.", "As the Fermi level rises through the gap, the defect's charge goes from +3 to 0, then −1. (+3/0) lies 0.99 eV above the valence-band top and 2.14 eV below the conduction-band bottom. It takes more than one electron at once (negative U), and there the charge +2 lies 0.00 eV higher and +1 lies 0.23 eV higher. (0/−1) lies 1.31 eV above the valence-band top and 1.81 eV below the conduction-band bottom.", "Counting from the valence-band top, the study from r²SCAN+rVV10's energies, in the same gap, has (+3/0) unsettled at 0.72 eV; (0/−1) at 1.49 eV. That study's energy at a charge of 0 isn't plain r²SCAN's, whose self-interaction tends to spread a carrier. The trapped hole's energy is taken from its orbital, as calculated in the same structure without that carrier.", "At a charge of −1, it has 3 Nd at 2.80 Å and 3 K at 3.19 Å, where S had 3 Nd at 2.86 Å and 3 K at 3.20 Å. At a charge of 0, with one unpaired electron and 66% of the atoms' spin on one P, it has 3 Nd at 2.88 to 2.91 Å and 3 K at 3.23 Å, where S had 3 Nd at 2.86 Å and 3 K at 3.20 Å. At a charge of +3, it has 2 S at 2.17 Å and 3 Nd at 2.68 to 3.00 Å, where S had 3 Nd at 2.86 Å and 3 K at 3.20 Å (of which 3 K are now 4.29 to 4.78 Å away), and lies 1.6 Å off the site, and one Nd atom has moved 0.8 Å away from the defect's site.", "With self-interaction taken out, the study in r²SCAN traps a hole 1.49 eV from the valence-band top, at a charge of 0. Methods can differ by half an eV or more on such a carrier, even on one structure.", "HSE06 often makes so wide a gap too narrow, by a few tenths of an eV or, in the widest, by over 2 eV, so levels may lie further from one edge or both than is given, and one just inside the true gap may be missed.", "The remaining notes are on the crystal's structure and ground state.", "Learned potentials relaxed some other structures of this formula and put them higher, and DFT didn't calculate them, so one may still be lower."]}, "run_times": {"this_property": ["Our DFT code, r²SCAN single point, 2 runs (4 atoms): 9 s (108 k-points) and 13 s (392 k-points) on 4 vCPUs (Intel Xeon).", "Our DFT code, r²SCAN single point with band energies, 3 runs (4 atoms): from 6 s (108 k-points, bands at 8 k-points) to 12 s (196 k-points, bands at 4 k-points) on 4 vCPUs (Intel Xeon), summing to 28 s.", "Our DFT code, HSE06 single point (4 atoms, 108 k-points): 22 s on 16 vCPUs (Intel Xeon).", "Our DFT code, r²SCAN DFPT Γ-point phonons, permittivity and Born charges with their ground state (4 atoms, 108 k-points, 144-point k-mesh for the field's response in a reduced basis, 400-point k-mesh for the sum of the electric susceptibility): 4.4 min on 4 vCPUs (Intel Xeon).", "pydefect, finite-size charge corrections, 35 runs: 2 to 5 s each on 4 vCPUs, summing to 99 s.", "Its runs, timed or not, include those on the perfect crystal, and the semilocal search for the defect's structures."]}}